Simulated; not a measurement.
{"formula": "BaMgCoF7", "space_group": "P2_1/c", "property": "relaxed structure and formation energy", "method": {"name": "r²SCAN+U (U = 2.3 eV on Co)", "program": "dft", "known_error": "On oxides and halides with a U in our tests, it missed measured formation enthalpies by 0.03 eV per atom and volumes by 1% on average. Its competing phases and elements may have used any of our builds. Put on one zero, their energies agreed within 0.13 meV per atom in nine of ten, but about one magnetic run in fifty ended in another state."}, "notes": ["A learned potential took the relaxation's first steps, and DFT finished it. No distortion of lower symmetry was looked for, except any that an order of spins or orbitals brings, so the crystal may be unstable against one.", "The hull is built from a list of measured and predicted phases of these elements, in the same method. Most of those were relaxed by a learned potential and then loosely by DFT, which in a few left the potential's cell as it was.", "The energies of the metals with a U, and of O₂, F₂ and Cl₂, each have a shift that is fitted to measured formation enthalpies.", "In our tests on fluorides of Cr and Co, the method favoured the metal's higher valence by about 0.2 eV per metal atom, which bears on the energy above the hull.", "A label such as F1 counts that element's sites, in the structure's order.", "The formation energy is relative to bcc Ba, hcp Mg, Co's fitted energy and F₂'s fitted energy.", "Our list of phases has no other structure of this formula, so none was compared.", "The relaxed crystal is itself among the listed phases, one from the Materials Project.", "In our tests on five chlorides and bromides, the gap in r²SCAN with a U was up to 1.5 eV too narrow. We have tested no fluoride, whose gap may be several eV too narrow.", "r²SCAN+U can choose the wrong magnetic order, or give one to a crystal that really has none."], "caution": "Some of these results are doubtful; see the notes after them.", "values": {"formation_energy_eV_per_atom": -3.31, "energy_above_hull_meV_per_atom": 11, "band_gap_eV": 2.67, "gap_is_direct": true, "least_direct_gap_eV": 2.67, "density_g_per_cm3": 4.56, "volume_Å3_per_atom": 12.87, "magnetic_order": "antiferromagnetic", "kind_of_order_is_decided_in_this_method": true, "net_moment_μB_per_formula_unit": 0.0, "dimensions_of_bonding": 3, "is_polar": false, "nearest_neighbours_Å": {"Co–F": 1.82, "Mg–F": 1.89, "Ba–F": 2.6}, "neighbours": {"Ba": "12 F at 2.60 to 3.17 Å [BaF₁₂ anticuboctahedron; 2 more F at 3.75 to 3.83 Å]", "Mg": "6 F at 1.89 to 2.07 Å [MgF₆ octahedron, angles 78 to 100°]", "Co": "6 F at 1.82 to 1.98 Å [CoF₆ octahedron, angles 82 to 97°]", "F1, F4 and F7": "1 Co at 1.90 to 1.98 Å, 1 Mg at 2.02 to 2.07 Å and 2 Ba at 2.85 to 3.17 Å", "F2": "1 Mg at 1.89 Å and 2 Ba at 2.60 and 2.63 Å", "F3 and F6": "1 Co at 1.93 to 1.94 Å, 1 Mg at 1.94 to 1.99 Å and 1 Ba at 2.97 Å", "F5": "1 Co at 1.82 Å and 2 Ba at 2.74 and 2.78 Å"}, "shortest_distances_of_other_pairs_Å": {"Mg–Co": 3.08, "Ba–Mg": 3.71, "Ba–Co": 3.77}, "lowest_mixture_of_other_formulas": [{"formula": "BaCoF5", "space_group": "P2_12_12_1", "share_of_atoms": 0.7, "formation_energy_eV_per_atom": -3.095, "structure_is_by_analogy": true}, {"formula": "MgF2", "space_group": "P4_2/mnm", "share_of_atoms": 0.3, "formation_energy_eV_per_atom": -3.849, "structure_is_from": "the Materials Project"}], "energy_above_that_mixture_meV_per_atom": 11}, "structure": {"cell": {"a": 5.569, "b": 9.79, "c": 9.454, "beta": 93.04}, "sites": [["Ba", "4e", 0.2334, 0.1845, 0.4989], ["Mg", "4e", 0.1965, 0.6034, 0.3105], ["Co", "4e", 0.3062, 0.6125, 0.6894], ["F", "4e", 0.0268, 0.7155, 0.752], ["F", "4e", 0.1185, 0.5408, 0.1241], ["F", "4e", 0.1262, 0.0479, 0.1302], ["F", "4e", 0.244, 0.6889, 0.5062], ["F", "4e", 0.3838, 0.5462, 0.866], ["F", "4e", 0.3858, 0.0531, 0.8745], ["F", "4e", 0.4758, 0.7173, 0.2502]], "relaxed_in": "r²SCAN+U (U = 2.3 eV on Co)", "before_relaxation": {"source": "a calculated one from the Materials Project", "space_group": "P2_1/c", "cell": {"a": 5.661, "b": 9.929, "c": 9.602, "beta": 93.19}, "sites": [["Ba", "4e", 0.2336, 0.1842, 0.4999], ["Mg", "4e", 0.1964, 0.6037, 0.3098], ["Co", "4e", 0.3064, 0.6115, 0.6891], ["F", "4e", 0.0273, 0.7139, 0.7506], ["F", "4e", 0.1168, 0.5413, 0.1237], ["F", "4e", 0.1277, 0.0493, 0.1305], ["F", "4e", 0.2422, 0.6883, 0.5063], ["F", "4e", 0.3855, 0.5446, 0.8639], ["F", "4e", 0.3865, 0.0531, 0.8743], ["F", "4e", 0.4742, 0.7187, 0.2494]]}}, "notes_on_the_results": {"notes": ["Through its 12 F, Ba shares faces with 1 Mg and 1 Co, edges with 4 Ba, 2 Mg and 2 Co, and corners with 2 Ba, 3 Mg and 3 Co. Through its 6 F, Mg shares a face with 1 Ba, edges with 2 Ba and 1 Co, and corners with 3 Ba and 3 Co. Through its 6 F, Co shares a face with 1 Ba, edges with 2 Ba and 1 Mg, and corners with 3 Ba and 3 Mg.", "Occupations of the d shells' natural orbitals, out of 1 for each spin, with U = 2.3 eV on Co: Co, majority 1.00 × 3, 0.99 × 2 and minority 1.00, 0.30, 0.19, 0.12, 0.11.", "The electrons with a U may settle in several states, and this is the lowest that a search found in this cell.", "The band gap is direct, at Γ. The conduction bands are as low at the zone-boundary point k = (0, 0.5, 0), to within 0.01 eV. Here k is in the reciprocal axes of the conventional cell."]}, "run_times": {"relaxation_and_ground_state": ["The learned potential PET-OMat, first guess at the structure, which DFT may not use (40 atoms): 16 s on 4 vCPUs (AMD EPYC).", "r²SCAN+U single point, 18 runs: from 17 s (40 atoms, 12 k-points, light settings) to 5.3 min (40 atoms, 45 k-points, spin-polarised, light settings) on 4 vCPUs, summing to 23 min.", "r²SCAN+U single point, 3 runs (spin-polarised): from 20 s (80 atoms, 16 k-points, light settings) to 49 s (40 atoms, 45 k-points, light settings) on 16 vCPUs, summing to 1.7 min.", "r²SCAN+U single point, 2 runs (40 atoms, spin-polarised): 4 s (45 k-points, light settings) and 7 s (84 k-points) on one H100 GPU.", "r²SCAN+U search for the lowest filling of the orbitals (40 atoms, 6 k-points, spin-polarised, light settings): 8.5 min on 16 vCPUs (Intel Xeon).", "r²SCAN+U search for the lowest filling of the orbitals, 2 runs (40 atoms, spin-polarised, light settings): 4.1 min (6 k-points) and 6.0 min (4 k-points) on 4 vCPUs.", "r²SCAN+U relaxation, 2 runs (40 atoms, 6 steps): 23 s (84 k-points) and 32 s (20 k-points, spin-polarised) on 16 vCPUs.", "r²SCAN+U relaxation, 2 runs (40 atoms, 16 k-points, spin-polarised, 8 steps): 2.0 to 2.4 min each on 4 vCPUs.", "r²SCAN+U single point with band energies, 2 runs (40 atoms, 84 k-points, spin-polarised): 49 s (bands at 19 k-points) and 90 s (bands at 75 k-points) on 16 vCPUs (AMD EPYC).", "Together these used 6.1 vCPU-hours and 11 s of an H100."]}}